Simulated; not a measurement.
{"formula": "CsMn2InCl6", "space_group": "C2/c", "property": "orbital make-up of the electronic states", "method": {"name": "r²SCAN+U+rVV10 (U = 1.7 eV on Mn), with Löwdin's projections of the states", "program": "our DFT code", "known_error": "In our tests on eleven compounds of Cr to Ni, VASP's U, which acts on other orbitals than our DFT code's, gave the d states 1 to 9 points more of the valence edge, in one made the lowest empty state another band's, and moved the d states' centre up by up to 0.4 eV and the anion's p down by up to 0.6 in the five where those were compared, while another choice of orbitals often changes a share by 10 to 60% of itself."}, "notes": ["Our DFT code projects the states on free atoms' orbitals, made orthogonal by Löwdin's method, and our own script averages over energy, so counts and shares are approximate.", "A shell's centre is the mean energy of the middle 80% of its filled states, over all its element's atoms, and its marks are the means around their 10% and 90% points. Its count includes its share of the bonds, so a formally empty shell has one too.", "Energies are from the valence-band top, and states are counted down to −12 eV, or −17 for Cs 5p, In 5s, In 5p and Cl 3p. A shell may have gaps between its marks, so its centre is a mean and needn't be a level. Weight in a distant band can pull a mark far out, and the centre too.", "The U lowers the filled states of the shell that it acts on and raises the empty ones, so these figures depend on its size.", "The shares of the highest filled and the lowest empty state are means over any states that are degenerate with them. Those within 0.3 eV can differ, since a flatter band nearby can outweigh that state.", "The rest of the states lies in shells that aren't named, such as most elements' outer s, or in no orbital, as between the atoms. Most metals' empty p shells aren't projected on, so their neighbours' counts and shares take in part of that weight.", "The empty d shell of Cs isn't projected on, so the other atoms' shares take in part of that weight.", "These states are calculated without spin–orbit coupling, which would split Cs 5p and In 5p.", "The remaining notes are on the crystal's structure and ground state.", "In our tests on five chlorides and bromides, the gap in r²SCAN with a U was up to 1.5 eV too narrow.", "r²SCAN+U+rVV10 can choose the wrong magnetic order, or give one to a crystal that really has none."], "caution": "The crystal's structure or ground state is in some doubt; see the notes after the results.", "values": {"filled_shells": {"Cs 5p": {"electrons_per_atom": 6.0, "centre_eV": -7.67, "lower_mark_eV": -7.7, "upper_mark_eV": -7.4}, "Mn 3d": {"electrons_per_atom": 5.2, "centre_eV": -3.58, "lower_mark_eV": -4.9, "upper_mark_eV": -1.6}, "In 5s": {"electrons_per_atom": 1.9, "centre_eV": -2.04, "lower_mark_eV": -5.1, "upper_mark_eV": -0.1}, "In 5p": {"electrons_per_atom": 0.9, "centre_eV": null, "lower_mark_eV": null, "upper_mark_eV": -1.3}, "Cl 3p": {"electrons_per_atom": 5.6, "centre_eV": -3.01, "lower_mark_eV": -4.8, "upper_mark_eV": -1.6}}, "shares_within_0.3_eV_of_the_valence_band_top_percent": {"In 5s": 48, "Cl 3p": 43, "In 5p": 4, "Mn 3d": 3, "the rest": 2}, "shares_within_0.3_eV_of_the_conduction_band_bottom_percent": {"Mn 3d": 59, "In 5p": 21, "Cl 3p": 4, "the rest": 16}, "shares_of_the_highest_filled_state_percent": {"In 5s": 46, "Cl 3p": 43, "In 5p": 6, "Mn 3d": 2, "the rest": 3}, "shares_of_the_lowest_empty_state_percent": {"Mn 3d": 42, "In 5p": 30, "Cl 3p": 4, "the rest": 24}}, "structure": {"cell": {"a": 14.219, "b": 12.052, "c": 7.258, "beta": 106.61}, "sites": [["Cs", "4e", 0, 0.204, 0.25], ["Mn", "8f", 0.223, 0.0843, 0.7607], ["In", "4e", 0, 0.6402, 0.25], ["Cl", "8f", 0.1075, 0.4465, 0.1536], ["Cl", "8f", 0.1327, 0.0266, -0.0163], ["Cl", "8f", 0.1982, 0.2722, 0.694]], "relaxed_in": "r²SCAN+U+rVV10 (U = 1.7 eV on Mn)", "starting_structure": "a calculated one from the Alexandria database"}, "ground_state": {"method": "r²SCAN+U+rVV10", "program": "our DFT code", "energy_above_hull_meV_per_atom": 98, "magnetic_order": "antiferromagnetic"}, "notes_on_the_results": {"notes": ["Part of In 5p lies far down, among the s bands, which pull its lower mark down to −15.3 eV, and can pull its centre too, which comes out at −5.50 eV, so neither is given as a value.", "The highest energy at which Cs 5p holds most of the states is −7.55 eV, and the next band begins 2.25 eV above that.", "The remaining notes are on the crystal's structure and ground state.", "The crystal's relaxation moved far from the starting structure."]}, "run_times": {"this_property": ["Our DFT code, r²SCAN+U+rVV10 single point with density of states (20 atoms, 36 k-points, 288-point k-mesh for the density of states, spin-polarised): 3.9 min on 16 vCPUs (Intel Xeon)."]}}